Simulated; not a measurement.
{"formula": "YSc2N3", "space_group": "P-3m1", "property": "point defect", "of": {"defect": "Ho on Y's site"}, "method": {"name": "HSE06 supercell at one k-point, with the atoms held where r²SCAN left them after a search in PBEsol, and corrected for its size, with the 4f electrons of Ho held in the core, as many as Ho³⁺ has", "program": "VASP 6.6.1, with our DFT code for the band gap and the permittivities, and pydefect 0.10.1 for the correction", "known_error": "This sort of defect wasn't checked systematically, but donors' levels deeper than 0.1 eV were 0.3 eV from measured ones on average, and anion vacancies' 0.5 eV; any level at which the 4f shell of Ho gains or loses an electron is missing, and so is any charge that needs one."}, "notes": ["VASP then ran HSE06 on one of the defect's structures and on the perfect cell, with the atoms held. Those are the states that were stable in r²SCAN or might become so, and the hybrid hasn't tested any other charge. The valence-band top is the perfect cell's highest level, moved by r²SCAN's step from its k-point to the true top, and the gap of 0.9 eV is HSE06's by our DFT code.", "The 4f electrons of Ho are held in the core, so any band edge, level or trapping that they would bring is left out.", "An electron that might trap itself beside it wasn't sought. Only the nearest neighbours are listed, so longer bonds may be left out."], "caution": "The crystal's structure or ground state is in some doubt; see the notes after the results.", "structure": {"cell": {"a": 3.278, "c": 8.029}, "sites": [["Y", "1a", 0, 0, 0], ["Sc", "2d", "1/3", "2/3", 0.3404], ["N", "1b", 0, 0, 0.5], ["N", "2d", "1/3", "2/3", 0.8198]], "relaxed_in": "r²SCAN", "starting_structure": "a calculated one from the Open Quantum Materials Database"}, "values": {"host_band_gap_eV": 0.91, "stable_charges": [0], "transition_levels": []}, "ground_state": {"method": "r²SCAN", "program": "our DFT code", "energy_above_hull_meV_per_atom": 54, "magnetic_order": "none"}, "notes_on_the_results": {"notes": ["Charges from +2 to −2 were calculated, in a supercell of 54 atoms whose images lie 9.8 Å apart. There, at one mean-value k-point, away from Γ, VASP relaxed 15 defect structures with PBEsol, and then, with r²SCAN, the best at each charge that the defect held. A relaxation stops, often at its first step in the second functional, once it is predicted to gain under 4 meV more in the first or 8 meV in the second, and that gain is counted. One that runs out of steps may have up to 50 meV left. The size correction (after Kumagai and Oba) uses a static permittivity of 59.", "The defect is neutral at every Fermi level, with no level found in the gap. No positive state was found to be stable in the gap. No negative state was found to be stable in the gap.", "Counting from the valence-band top, the study from r²SCAN's energies, in the same gap, has no level in the gap.", "At a charge of 0, it has 6 N at 2.37 Å, where Y had 6 N at 2.38 Å.", "The remaining notes are on the crystal's structure and ground state.", "In r²SCAN, a gap as narrow as this crystal's is often half the real one, or less."]}, "run_times": {"this_property": ["Our DFT code, r²SCAN single point (6 atoms, 144 k-points): 7 s on 4 vCPUs (Intel Xeon Platinum 8488C).", "Our DFT code, HSE06 single point with band energies (6 atoms, 243 k-points, bands at 1 k-point): 19 s on 16 vCPUs (AMD EPYC).", "Our DFT code, r²SCAN single point with band energies (6 atoms, 243 k-points, bands at 4 k-points): 4 s on 4 vCPUs (Intel Xeon 6975P-C).", "Our DFT code, r²SCAN DFPT Γ-point phonons, permittivity and Born charges with their ground state (6 atoms, 400 k-points, 1,176-point k-mesh for the density and further k-points of its own for the field's response): 26 s on 16 vCPUs (AMD EPYC).", "pydefect, finite-size charge corrections, 13 runs: 2 to 4 s each on 4 vCPUs (Intel Xeon), summing to 35 s.", "Its runs, timed or not, include those on the perfect crystal, and the semilocal search for the defect's structures."]}}